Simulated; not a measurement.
{"formula": "PbNi(SeO3)2", "space_group": "Cmc2_1", "property": "a calculation that gave no result", "of": {"calculation": "magnetocrystalline anisotropy", "settings": {"functional": "r2SCAN", "self-consistent": false}}, "method": {"name": "magnetocrystalline anisotropy, for the crystal as relaxed in r²SCAN+U (U = 2.4 eV on Ni)", "program": "dft"}, "notes": ["The remaining notes are on the crystal's structure and ground state.", "A real form can lie above another if it is made at high pressure or temperature. DFT can also misrank two forms, as r²SCAN puts rutile above anatase, and hcp Co above bcc.", "In our tests on oxides of divalent Mn or Ni, the gap in r²SCAN with a U was mostly too narrow, by up to 1.8 eV.", "With spin–orbit coupling a gap in r²SCAN+U is usually too narrow, so it needn't be nearer the real one than the gap without.", "r²SCAN+U can choose the wrong magnetic order, or give one to a crystal that really has none."], "caution": "The crystal's structure or ground state is in some doubt; see the notes after the results.", "structure": {"cell": {"a": 5.479, "b": 9.211, "c": 11.519}, "sites": [["Pb", "4a", 0, 0.1727, 0], ["Ni", "4a", 0, 0.1665, 0.3164], ["Se", "4a", 0, 0.1693, 0.6607], ["Se", "4a", 0, 0.4864, 0.853], ["O", "4a", 0, 0.0633, 0.7814], ["O", "4a", 0, 0.35, 0.4208], ["O", "8b", 0.2286, 0.3962, 0.9266], ["O", "8b", 0.2477, 0.2791, 0.6849]], "relaxed_in": "r²SCAN+U (U = 2.4 eV on Ni)", "starting_structure": "a measured one from the Crystallography Open Database"}, "ground_state": {"method": "r²SCAN+U", "program": "dft", "energy_above_hull_meV_per_atom": 6, "magnetic_order": "antiferromagnetic"}, "notes_on_the_results": {"notes": ["The anisotropy is not settled, since the spins' response to spin–orbit coupling comes out unstable. An unstable response may be the method's fault, or the calculated collinear order may be no minimum.", "The remaining notes are on the crystal's structure and ground state.", "The crystal lies 6 meV per atom above another structure of this formula, a measured one (COD 4342415) in space group Pnma.", "The ground state's band edges weren't searched for again with spin–orbit coupling, so its gap with that may be too wide."]}, "run_times": {"this_calculation": ["r²SCAN single point with force-theorem magnetic anisotropy, stopped by an error, 3 runs (40 atoms, 20 k-points, spin-polarised): 3.0 to 4.9 min each on 16 vCPUs (AMD EPYC), summing to 11 min."]}}